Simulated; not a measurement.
{"formula": "Ca2AuZn4Ge3", "space_group": "P-4m2", "property": "plasma frequency and Fermi velocity", "method": {"name": "r²SCAN", "program": "The DFT code and BoltzTraP2 26.3.1", "known_error": "In our tests on 28 metals, its plasma frequencies missed the measured ones by 13% in the median and were mostly too high, most of all in the magnets Fe and FeSn, at 1.7 and 2.6 times the measured."}, "notes": ["BoltzTraP2 interpolated the bands from 693 irreducible k-points. The sums over the Fermi surface are at 300 K, without spin–orbit coupling. The plasma frequency is Drude's, unscreened. All electrons are taken to have one mean free path λ, which isn't calculated. Correlations that make electrons heavier are left out."], "structure": {"cell": {"a": 4.18, "c": 10.854}, "sites": [["Ca", "2g", 0, 0.5, 0.2508], ["Au", "1a", 0, 0, 0], ["Zn", "1c", 0.5, 0.5, 0.5], ["Zn", "1d", 0, 0, 0.5], ["Zn", "2g", 0, 0.5, 0.8601], ["Ge", "1b", 0.5, 0.5, 0], ["Ge", "2g", 0, 0.5, 0.6365]], "relaxed_in": "r²SCAN", "starting_structure": "a calculated one from the Alexandria database"}, "values": {"plasma_frequency_eV": 4.55, "rms_fermi_velocity_1e5_m_per_s": 8.04, "resistivity_times_mean_free_path_1e-16_ohm_m2": 20.6, "lowest_plasma_frequency_eV": 2.61, "highest_plasma_frequency_eV": 5.26, "resistivity_times_mean_free_path_along_best_axis_1e-16_ohm_m2": 15.8, "resistivity_times_mean_free_path_along_worst_axis_1e-16_ohm_m2": 54.0}, "ground_state": {"method": "r²SCAN", "program": "dft", "energy_above_hull_meV_per_atom": 26, "magnetic_order": "none"}, "notes_on_the_results": {"notes": ["The plasma frequency is 5.26 eV in the ab plane and 2.61 along c, with a root mean square of 4.55. On their own k-mesh, these sums have 0.23 states per eV and atom at the Fermi level.", "The resistivity times λ is 15.8 × 10⁻¹⁶ Ω m² in the ab plane and 54.0 along c, with a harmonic mean of 20.6."]}, "run_times": {"this_property": ["r²SCAN single point with band energies (10 atoms, 256 k-points, bands at 50 k-points): 22 s on 4 vCPUs (AMD EPYC).", "r²SCAN single point with band energies, 6 runs (10 atoms, 256 k-points): from 14 s (bands at 115 k-points) to 28 s (bands at 320 k-points) on 16 vCPUs (AMD EPYC), summing to 2.1 min.", "BoltzTraP2, band interpolation and Boltzmann transport, 4 runs (10 atoms, 4 bands): from 8 s (50 irreducible k-points) to 11 s (693 irreducible k-points) on 4 vCPUs (Intel Xeon), summing to 38 s.", "Together these used 38 vCPU-minutes."]}}